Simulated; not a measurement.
{"material": "amorphous SiO₂/largely crystalline HfO₂ with an oxide layer of 75% Y and 25% P", "family": "dipole layers between amorphous silica and largely crystalline hafnia", "design": {"dopant": "P", "codopant": "Y", "share": 75}, "added_cations_1e14_per_cm2": {"P": 1.81, "Y": 5.44}, "method": "Learned potentials made this structure. NEP89 quenched the two films, and PET-MAD relaxed them, and then, with every mass set to 25 u, melted the middle of the stack at 5000 K, held it at 3200 K for 4.5 ps, cooled it to 1400 K in 9 ps and then to 100 K, and relaxed it. r²SCAN at 500 eV (PAW, Γ point, dipole correction) then relaxed it for up to 12 steps, towards 0.12 eV/Å. Atoms tagged 0 stayed where the potentials put them, and those tagged 2 moved as one body. The undoped stacks' and crystalline oxides' values were calculated beforehand in the DFT code, with the same PAW files. A threshold shift is the vacuum step of a blank, which is the same stack with a layer of HfO₂, less this stack's. In trials with P alone, no chain of bonds joined the silica to the hafnia in 3 of 16 cells. The shift of such a cell is that of two separate faces with the oxide between them, and not of a bonded gate stack.", "check_against_measurements": "This method missed its check: for six elements, differences between mean shifts were 0.32 V off, where 0.25 was allowed and predicting no change gives 0.44. That supports a large change's direction, and not its size. The other quantities are unchecked. No measured shift was compared for P. Measured with Y alone, in other stacks: −0.14 V for 0.1 nm of its oxide, and −0.22 V for 0.7 nm (Zheng et al., IEEE Transactions on Electron Devices, 2022).", "limits": "There is no silicon channel, gate metal or fixed charge, and the layer was put at the interface by hand. The potentials have no explicit long-range electrostatics. PET-MAD's energies favour large dipoles more than r²SCAN's do, so it probably exaggerates differences between layers. The slab's free faces can set its gap. The melt's height is fixed by an assumed volume for each oxide, which the added thickness mostly repeats.", "note": "This is one small glass. Its step scatters from glass to glass by 0.6 to 1.2 V, depending on the layer, so only the mean of many is a prediction. A state's shares are as the DFT code divides it among the atoms, and another division would give other shares.", "zero_of_the_shifts": "The blank only adds HfO₂ to HfO₂, which should shift nothing, yet its vacuum step lies 0.26 ± 0.05 V from that of the stack with no layer, for an unknown cause. So the zero of these shifts is unsure by about that much, and those from the blank were mostly more negative than the measured ones.", "threshold_shift_of_all_cells_V": {"mean": -0.339, "standard_error": 0.076, "cells": 128, "mean_from_the_stack_with_no_layer": -0.074}, "r2SCAN": {"vacuum_step_hafnia_less_silica_eV": -0.491, "slab_gap_eV": 3.954, "highest_filled_state_shares": {"O": 0.94, "Si": 0.01, "Hf": 0.03, "P": 0.0, "Y": 0.01}, "lowest_empty_state_shares": {"O": 0.47, "Si": 0.0, "Hf": 0.53, "P": 0.0, "Y": 0.0}, "threshold_shift_V": -1.331, "largest_force_left_eV_per_angstrom": 0.088, "dopants": {"P": {"effective_coordination_number": 3.97, "oxygen_bond_angstrom": 1.541, "share_of_its_oxygens_on_Si": 0.0, "share_of_its_oxygens_on_Hf": 0.5}, "Y": {"effective_coordination_number": 5.29, "oxygen_bond_angstrom": 2.274, "share_of_its_oxygens_on_Si": 0.19, "share_of_its_oxygens_on_Hf": 0.75}}, "Si_O_Si_bridges": 45, "oxygens_on_one_Si": 6, "O_O_bonds": 0}, "structure_from_the_learned_potentials": {"cell_angstrom": [10.5, 10.5, 29.0], "elements": "O O Si O O O O O O Si Si Si Si O O Si O Si O O O Si Si O O Si O O Si O O O O Si O Si Si O O Si O O O O O O O O Si O O O Si O O O O Si Si Si Si O Si Si O O O O O Si O O Hf O O Hf O Hf Hf O O O Hf Hf O O Hf O Hf O Hf O O O Hf O Hf O O O O O Hf O O O O O O O O O O O O O O O O Hf O O Hf Hf O O O Hf O O Hf Hf O O O Hf O O Hf Hf O Hf Hf Hf P O Y Y O Y O O Y O Y O P Y O O O O O O O O", "tags": "1100100101001000111011101110101010011110011010010110010101100001001110102121212121212111222222121111122122221112111121111112112222112222122121221111111111111111111111", "positions_angstrom": [[9.67, 3.776, 11.461], [4.457, 8.971, 9.593], [0.344, 5.976, 5.96], [9.718, 9.804, 5.149], [5.145, 1.869, 9.813], [4.152, 6.838, 7.647], [7.251, 0.693, 5.033], [7.236, 4.735, 11.241], [0.529, 8.757, 7.267], [10.059, 9.801, 12.99], [0.458, 9.596, 8.64], [3.5, 6.407, 6.22], [4.697, 6.778, 11.584], [6.832, 5.11, 6.51], [0.654, 3.058, 7.692], [5.507, 4.121, 6.379], [7.091, 0.09, 9.436], [9.752, 7.674, 10.805], [7.812, 5.667, 8.855], [6.113, 8.684, 7.653], [3.027, 1.93, 8.114], [4.208, 2.794, 8.866], [7.271, 6.065, 10.318], [4.323, 5.068, 5.763], [0.084, 6.266, 10.774], [1.714, 0.329, 10.962], [4.38, 8.328, 12.035], [5.189, 3.599, 7.887], [1.462, 1.953, 8.586], [5.562, 2.706, 5.507], [5.77, 6.658, 10.354], [8.28, 10.356, 7.236], [8.625, 10.464, 12.818], [6.818, 10.139, 7.92], [4.544, 0.043, 5.117], [0.268, 4.974, 11.775], [3.206, 4.44, 11.185], [1.489, 1.781, 10.229], [9.842, 8.714, 9.54], [5.759, 1.071, 5.67], [3.595, 9.379, 7.267], [5.788, 0.007, 11.539], [7.492, 2.123, 11.125], [9.48, 6.137, 6.89], [0.152, 5.365, 13.357], [8.721, 3.647, 7.24], [3.735, 7.748, 5.258], [1.578, 9.615, 9.863], [0.486, 8.895, 5.633], [1.653, 4.232, 11.548], [8.196, 7.246, 10.927], [1.92, 6.02, 6.438], [4.563, 8.34, 8.071], [8.025, 3.447, 13.413], [1.916, 9.595, 5.188], [3.373, 3.896, 9.666], [0.292, 7.362, 5.064], [4.43, 9.624, 11.083], [6.411, 1.131, 10.462], [8.717, 0.44, 5.765], [3.476, 9.358, 5.639], [0.119, 4.393, 5.482], [10.071, 3.192, 6.476], [8.1, 3.49, 11.811], [9.642, 1.796, 5.763], [0.574, 0.648, 8.263], [3.25, 0.157, 11.43], [0.71, 0.197, 12.236], [4.27, 3.784, 12.139], [8.234, 5.179, 7.377], [10.213, 8.307, 12.268], [5.866, 0.78, 7.266], [6.657, 5.893, 22.44], [5.643, 9.248, 14.434], [4.908, 7.007, 22.149], [8.381, 4.749, 19.837], [6.656, 4.52, 23.912], [5.131, 4.809, 19.695], [1.41, 3.23, 23.54], [6.47, 8.698, 19.376], [3.159, 4.521, 23.911], [6.793, 5.909, 20.38], [8.409, 8.48, 23.536], [4.41, 9.204, 19.816], [1.411, 9.735, 21.954], [8.3, 0.155, 18.168], [0.252, 2.45, 17.717], [6.099, 5.844, 15.202], [3.157, 5.893, 22.438], [3.158, 9.77, 23.912], [10.158, 0.647, 22.436], [10.158, 4.523, 23.913], [3.158, 2.08, 23.967], [6.658, 7.33, 23.965], [1.151, 10.137, 19.612], [1.41, 4.484, 21.956], [2.105, 3.608, 20.102], [10.02, 5.769, 20.396], [6.88, 0.555, 20.349], [4.328, 9.969, 18.051], [3.143, 5.558, 20.257], [8.406, 4.485, 21.958], [8.409, 3.229, 23.54], [7.717, 0.248, 15.453], [10.158, 2.082, 23.964], [3.157, 7.329, 23.963], [4.908, 1.758, 22.15], [10.158, 7.332, 23.964], [9.838, 1.686, 16.048], [0.525, 0.128, 17.699], [2.549, 8.388, 19.53], [8.407, 9.734, 21.952], [5.34, 7.807, 16.597], [1.036, 4.381, 18.754], [10.204, 8.527, 19.448], [3.21, 0.307, 20.296], [8.408, 7.009, 22.149], [3.905, 3.224, 19.31], [2.819, 7.348, 14.63], [6.77, 0.224, 13.696], [1.521, 1.843, 19.238], [9.032, 3.015, 18.808], [4.786, 7.441, 14.647], [6.658, 0.644, 22.44], [6.68, 3.454, 19.903], [5.852, 5.419, 18.005], [10.158, 9.773, 23.906], [1.409, 8.48, 23.536], [4.908, 9.731, 21.955], [1.41, 1.761, 22.149], [8.337, 9.438, 19.828], [9.384, 10.145, 16.399], [4.909, 4.482, 21.954], [6.659, 2.08, 23.966], [6.659, 9.771, 23.911], [4.909, 8.477, 23.539], [10.153, 4.226, 16.439], [8.408, 1.76, 22.149], [3.158, 0.644, 22.44], [7.283, 1.833, 18.916], [1.408, 7.01, 22.148], [6.915, 6.606, 16.797], [10.157, 5.895, 22.44], [4.909, 3.229, 23.538], [9.723, 5.682, 16.719], [9.979, 0.414, 20.389], [3.689, 1.522, 17.882], [0.758, 7.193, 14.504], [5.248, 6.233, 12.983], [6.232, 9.798, 16.893], [3.457, 1.266, 15.62], [8.09, 8.456, 16.811], [1.113, 6.738, 19.236], [1.577, 2.54, 14.299], [5.501, 3.975, 13.868], [0.461, 6.595, 16.895], [2.716, 2.57, 15.321], [10.006, 3.226, 14.431], [3.341, 6.081, 11.1], [5.882, 1.854, 13.825], [3.682, 3.726, 15.084], [8.751, 5.735, 17.947], [5.895, 1.594, 17.602], [2.036, 2.822, 16.751], [8.902, 6.172, 15.539], [10.366, 9.381, 14.576]]}, "structure_after_r2SCAN": {"cell_angstrom": [10.5, 10.5, 29.0], "elements": "O O Si O O O O O O Si Si Si Si O O Si O Si O O O Si Si O O Si O O Si O O O O Si O Si Si O O Si O O O O O O O O Si O O O Si O O O O Si Si Si Si O Si Si O O O O O Si O O Hf O O Hf O Hf Hf O O O Hf Hf O O Hf O Hf O Hf O O O Hf O Hf O O O O O Hf O O O O O O O O O O O O O O O O Hf O O Hf Hf O O O Hf O O Hf Hf O O O Hf O O Hf Hf O Hf Hf Hf P O Y Y O Y O O Y O Y O P Y O O O O O O O O", "tags": "1100100101001000111011101110101010011110011010010110010101100001001110102121212121212111222222121111122122221112111121111112112222112222122121221111111111111111111111", "positions_angstrom": [[9.565, 3.83, 11.327], [4.43, 9.009, 9.569], [0.344, 5.976, 5.96], [9.718, 9.804, 5.149], [5.065, 1.85, 9.788], [4.152, 6.838, 7.647], [7.251, 0.693, 5.033], [7.125, 4.776, 11.192], [0.529, 8.757, 7.267], [9.972, 9.835, 12.923], [0.458, 9.596, 8.64], [3.5, 6.407, 6.22], [4.602, 6.778, 11.483], [6.832, 5.11, 6.51], [0.654, 3.058, 7.692], [5.507, 4.121, 6.379], [7.075, 0.103, 9.428], [9.66, 7.711, 10.749], [7.799, 5.684, 8.838], [6.113, 8.684, 7.653], [3.019, 1.904, 8.049], [4.168, 2.789, 8.821], [7.191, 6.101, 10.27], [4.323, 5.068, 5.763], [-0.015, 6.308, 10.67], [1.688, 0.334, 10.95], [4.304, 8.318, 11.979], [5.189, 3.599, 7.887], [1.467, 1.948, 8.568], [5.562, 2.706, 5.507], [5.685, 6.685, 10.256], [8.28, 10.356, 7.236], [8.549, 10.513, 12.733], [6.818, 10.139, 7.92], [4.544, 0.043, 5.117], [0.172, 5.009, 11.66], [3.098, 4.467, 11.061], [1.512, 1.782, 10.204], [9.791, 8.764, 9.505], [5.759, 1.071, 5.67], [3.595, 9.379, 7.267], [5.744, 0.008, 11.494], [7.422, 2.168, 11.035], [9.48, 6.137, 6.89], [0.078, 5.398, 13.237], [8.721, 3.647, 7.24], [3.735, 7.748, 5.258], [1.569, 9.601, 9.861], [0.486, 8.895, 5.633], [1.54, 4.262, 11.381], [8.1, 7.297, 10.877], [1.92, 6.02, 6.438], [4.563, 8.34, 8.071], [7.959, 3.472, 13.322], [1.916, 9.595, 5.188], [3.29, 3.909, 9.549], [0.292, 7.362, 5.064], [4.383, 9.636, 11.066], [6.351, 1.14, 10.426], [8.717, 0.44, 5.765], [3.476, 9.358, 5.639], [0.119, 4.393, 5.482], [10.071, 3.192, 6.476], [8.014, 3.532, 11.726], [9.642, 1.796, 5.763], [0.574, 0.648, 8.263], [3.207, 0.153, 11.454], [0.641, 0.21, 12.182], [4.144, 3.803, 12.023], [8.234, 5.179, 7.377], [10.121, 8.334, 12.21], [5.866, 0.78, 7.266], [6.527, 5.964, 22.29], [5.539, 9.294, 14.305], [4.778, 7.077, 21.999], [8.242, 4.817, 19.697], [6.525, 4.59, 23.762], [4.996, 4.854, 19.548], [1.279, 3.3, 23.39], [6.335, 8.788, 19.204], [3.029, 4.591, 23.761], [6.661, 5.974, 20.233], [8.278, 8.55, 23.386], [4.271, 9.281, 19.675], [1.28, 9.805, 21.803], [8.187, 0.227, 18.042], [0.121, 2.525, 17.598], [6.002, 5.875, 15.074], [3.026, 5.964, 22.288], [3.027, 9.84, 23.762], [10.028, 0.717, 22.286], [10.028, 4.593, 23.763], [3.028, 2.15, 23.817], [6.528, 7.4, 23.815], [1.023, 10.204, 19.482], [1.279, 4.554, 21.806], [1.976, 3.67, 19.96], [9.887, 5.832, 20.246], [6.764, 0.626, 20.204], [4.184, 10.017, 17.902], [3.013, 5.619, 20.11], [8.276, 4.555, 21.807], [8.278, 3.3, 23.39], [7.602, 0.304, 15.376], [10.028, 2.152, 23.814], [3.027, 7.399, 23.812], [4.778, 1.828, 22.0], [10.028, 7.403, 23.814], [9.722, 1.742, 15.927], [0.418, 0.169, 17.565], [2.43, 8.452, 19.405], [8.276, 9.804, 21.802], [5.228, 7.85, 16.456], [0.906, 4.436, 18.614], [10.085, 8.596, 19.324], [3.085, 0.386, 20.142], [8.277, 7.079, 21.998], [3.766, 3.283, 19.153], [2.717, 7.374, 14.509], [6.684, 0.269, 13.628], [1.389, 1.909, 19.1], [8.89, 3.09, 18.663], [4.686, 7.487, 14.515], [6.527, 0.714, 22.289], [6.54, 3.512, 19.77], [5.752, 5.458, 17.866], [10.027, 9.843, 23.756], [1.279, 8.55, 23.386], [4.777, 9.802, 21.805], [1.279, 1.831, 21.999], [8.214, 9.508, 19.694], [9.272, 10.188, 16.309], [4.779, 4.552, 21.804], [6.528, 2.15, 23.816], [6.528, 9.841, 23.761], [4.778, 8.548, 23.388], [10.026, 4.293, 16.311], [8.277, 1.831, 21.998], [3.027, 0.714, 22.29], [7.149, 1.904, 18.773], [1.277, 7.08, 21.997], [6.797, 6.654, 16.66], [10.027, 5.965, 22.29], [4.779, 3.299, 23.388], [9.6, 5.749, 16.581], [9.849, 0.493, 20.235], [3.554, 1.569, 17.739], [0.654, 7.228, 14.403], [5.142, 6.22, 12.874], [6.123, 9.842, 16.818], [3.307, 1.294, 15.479], [7.997, 8.502, 16.71], [0.995, 6.802, 19.103], [1.475, 2.586, 14.127], [5.377, 4.012, 13.76], [0.343, 6.651, 16.773], [2.589, 2.604, 15.176], [9.912, 3.256, 14.335], [3.245, 6.108, 10.968], [5.797, 1.902, 13.69], [3.565, 3.758, 14.965], [8.624, 5.794, 17.797], [5.76, 1.633, 17.472], [1.888, 2.873, 16.59], [8.813, 6.242, 15.383], [10.27, 9.414, 14.499]]}, "run_times": ["melt and quench of 2 cells with the learned potential PET-MAD, 64 runs (166 atoms): 2,109 to 5,119 s each on 4 vCPUs (AMD EPYC, Intel Xeon).", "r²SCAN relaxation, 128 runs (166 atoms): 110 to 1,414 s each on 16 vCPUs (AMD EPYC, Intel Xeon).", "HSE06 single point, 4 runs (166 atoms): 738 to 1,141 s each on 16 vCPUs (Intel Xeon)."]}